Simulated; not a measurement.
{"material": "amorphous Si₆₅Al₂₁Y₁₄ oxynitride with 23% N", "family": "silicate glasses and oxynitrides", "design": {"base": "Si", "second": "Al", "second_percent": 21, "third": "Y", "third_percent": 14, "fourth": null, "fourth_percent": 0, "nitrogen": 23}, "nominal_atomic_percent": {"Al": 7.96, "N": 14.28, "O": 47.8, "Si": 24.65, "Y": 5.31}, "method": "One cell of this glass, which learned potentials quenched from the melt and DFT then relaxed. One cell's values scatter about the glass's. Springs kept the hot anions from pairing. So fast a quench leaves more disorder than a real glass has, and the composition may really crystallise or unmix. VASP then calculated the cells in r²SCAN+rVV10 at one k-point, without spin. A cell counts as relaxed if no force is over 0.15 eV/Å. A learned potential proposes how the ions follow a strain or a field, and directions in which it slides are pinned. That can leave one cell's modulus a fifth too high. The moduli are Voigt's averages, an upper bound. Neighbours are counted within 1.32 times the cation's usual distance to its three nearest anions, and their means are over the cations. The mean bond length averages each kind of bond's median. The formation energy is from the elements' crystals and molecules, whose runs had their own cutoff and k-meshes, with no correction. The electrons' responses are plain r²SCAN's. The spectrum is of independent electrons on a finer mesh, with the empty bands raised by HSE06's shift. Tauc's line is fitted where α is 30,000 to 200,000 per cm, and no gap is given where it ends well below the cells' lowest transitions. The index is at 633 nm, from ε∞ in a finite field, with that spectrum's dispersion.", "check_against_measurements": {"summary": "Against measurements on dense films and bulk glasses of oxides and oxynitrides, this method's mean error, and its root-mean-square error in a change, were: density 1% low and 5% (45 cases); Young's modulus 18% low and 21% (29 cases); index 1% high and 3% (34 cases); dielectric constant κ 3% low and 37% (76 cases); Tauc gap 13% low and 23% (31 cases, and 1 with no value). Over amorphous materials of all sorts, they were 1% high and 2% for 50 bond lengths, and 1% high and 13% for 53 coordination numbers. No formation energy or thermal conductivity was compared.", "properties": {"density": {"bar": "met", "least_change_taken_as_resolved": "12%"}, "Young's modulus": {"bar": "missed, with an error in a change of 21% (23% among films), against a bar of 11% and 64% for predicting no change", "least_change_taken_as_resolved": "26%"}, "refractive index": {"bar": "missed, with an error in a change of 4.1% among films, against a bar of 3.5% and 19% for predicting no change", "least_change_taken_as_resolved": "7%"}, "dielectric constant κ": {"bar": "missed, with an error in a change of 37% (45% among films), against a bar of 15% and 90% for predicting no change", "least_change_taken_as_resolved": "45%"}, "Tauc gap": {"bar": "missed, with an error in a change of 23%, against a bar of 9% and 39% for predicting no change", "least_change_taken_as_resolved": "26%"}, "mean bond length": {"bar": "missed, with an error in a change of 2.7% among films, against a bar of 2% and 22% for predicting no change", "least_change_taken_as_resolved": "4%"}, "mean coordination number": {"bar": "missed, with an error in a change of 13% (15% among films), against a bar of 10% and 69% for predicting no change", "least_change_taken_as_resolved": "17%"}}}, "atoms_in_the_cell": {"Al": 8, "N": 15, "O": 49, "Si": 26, "Y": 5}, "density_g_per_cm3": 2.982, "youngs_modulus_gpa": 103.963, "mean_coordination": 4.231, "mean_bond_length_angstrom": 1.807, "formation_energy_ev_per_atom": -2.597, "bulk_modulus_gpa": 77.835, "shear_modulus_gpa": 40.694, "failures": [], "structure_from_the_learned_potential": {"cubic_cell_side_angstrom": 11.019, "positions_angstrom": {"Al": [[0.138, 4.99, 1.27], [7.643, 8.236, 9.115], [7.845, 1.654, 6.314], [0.338, 8.048, 5.635], [8.924, 1.468, 0.088], [9.922, 2.942, 4.663], [1.693, 6.244, 7.511], [7.02, 6.015, 2.684]], "N": [[10.036, 0.776, 1.364], [3.623, 9.06, 2.423], [4.546, 0.757, 3.296], [10.327, 6.513, 5.423], [6.92, 9.037, 10.631], [2.871, 0.301, 9.015], [6.036, 10.364, 1.57], [9.016, 0.636, 9.411], [0.237, 10.386, 8.53], [5.636, 5.073, 8.906], [6.297, 7.666, 2.245], [0.216, 2.012, 8.158], [8.34, 2.736, 7.649], [10.967, 5.705, 8.144], [2.345, 5.715, 5.755]], "O": [[10.523, 3.884, 6.228], [4.057, 6.807, 1.05], [3.56, 0.494, 5.819], [9.12, 10.896, 3.803], [8.963, 9.061, 8.287], [9.202, 3.006, 10.143], [8.174, 8.955, 5.236], [7.436, 4.832, 1.466], [7.65, 2.038, 1.231], [1.605, 1.161, 2.284], [0.056, 9.49, 2.45], [10.038, 4.298, 3.648], [10.742, 9.624, 5.504], [5.269, 6.669, 6.577], [8.349, 2.275, 4.728], [3.747, 3.522, 4.417], [1.719, 5.836, 1.151], [5.293, 0.705, 7.723], [8.978, 0.12, 6.633], [5.518, 9.641, 6.023], [2.113, 3.077, 6.384], [10.826, 7.874, 9.778], [3.515, 4.606, 10.625], [10.762, 6.361, 2.53], [4.434, 4.261, 6.738], [4.245, 9.004, 8.277], [8.566, 9.379, 1.801], [6.567, 8.151, 7.742], [4.167, 2.7, 9.127], [8.332, 6.332, 3.777], [3.776, 4.444, 2.116], [8.544, 6.647, 9.4], [3.226, 6.114, 8.284], [0.237, 1.853, 5.197], [6.364, 0.996, 5.526], [5.981, 3.447, 10.864], [0.32, 3.261, 1.314], [1.042, 7.974, 7.342], [10.333, 5.499, 10.86], [2.045, 8.775, 9.681], [5.484, 0.665, 10.177], [8.452, 5.464, 6.982], [0.961, 1.277, 10.643], [3.546, 8.191, 6.029], [5.852, 5.233, 3.776], [4.193, 9.623, 10.751], [5.839, 3.029, 2.58], [3.852, 6.819, 3.642], [1.596, 7.863, 4.403]], "Si": [[4.528, 10.427, 2.427], [0.534, 1.643, 1.2], [0.566, 2.633, 6.622], [2.968, 7.136, 4.983], [1.143, 0.771, 9.115], [7.074, 8.942, 1.357], [9.777, 10.4, 2.3], [9.523, 10.54, 8.28], [4.797, 3.993, 9.869], [4.987, 8.392, 6.97], [10.187, 6.399, 9.566], [0.699, 8.78, 8.784], [3.331, 9.678, 9.386], [6.775, 3.395, 1.243], [9.246, 10.106, 5.267], [9.471, 2.152, 8.733], [3.249, 5.415, 0.947], [10.057, 5.428, 6.739], [4.641, 5.591, 7.673], [5.067, 0.18, 6.195], [5.703, 10.231, 10.859], [4.807, 4.128, 3.293], [9.911, 5.901, 3.84], [3.132, 4.226, 5.814], [4.411, 1.13, 8.992], [4.561, 7.65, 2.367]], "Y": [[1.439, 8.008, 2.19], [7.503, 7.106, 5.87], [7.771, 4.507, 8.965], [6.818, 1.076, 3.305], [2.589, 1.39, 4.162]]}}, "structure_relaxed_by_dft": {"cubic_cell_side_angstrom": 10.991, "positions_angstrom": {"Al": [[0.124, 4.979, 1.284], [7.621, 8.217, 9.084], [7.82, 1.67, 6.295], [0.343, 8.041, 5.62], [8.906, 1.458, 0.084], [9.905, 2.937, 4.633], [1.678, 6.217, 7.492], [7.007, 5.99, 2.68]], "N": [[10.019, 0.769, 1.362], [3.614, 9.035, 2.421], [4.544, 0.758, 3.314], [10.319, 6.496, 5.409], [6.92, 9.026, 10.604], [2.868, 0.3, 8.999], [6.031, 10.326, 1.585], [8.984, 0.632, 9.382], [0.236, 10.361, 8.506], [5.627, 5.076, 8.88], [6.287, 7.641, 2.245], [0.209, 2.007, 8.138], [8.318, 2.747, 7.629], [10.925, 5.682, 8.134], [2.332, 5.693, 5.728]], "O": [[10.492, 3.88, 6.199], [4.055, 6.783, 1.029], [3.543, 0.502, 5.848], [9.095, 10.877, 3.794], [8.942, 9.025, 8.238], [9.186, 2.999, 10.122], [8.148, 8.934, 5.217], [7.427, 4.809, 1.461], [7.623, 2.015, 1.215], [1.62, 1.155, 2.277], [0.075, 9.474, 2.475], [10.035, 4.293, 3.615], [10.719, 9.617, 5.504], [5.251, 6.658, 6.54], [8.325, 2.282, 4.701], [3.723, 3.503, 4.396], [1.704, 5.819, 1.146], [5.31, 0.674, 7.722], [8.945, 0.131, 6.613], [5.503, 9.612, 5.99], [2.108, 3.069, 6.383], [10.796, 7.854, 9.77], [3.485, 4.588, 10.578], [10.729, 6.375, 2.517], [4.44, 4.245, 6.701], [4.216, 8.968, 8.259], [8.564, 9.339, 1.803], [6.534, 8.135, 7.724], [4.162, 2.7, 9.072], [8.315, 6.308, 3.773], [3.766, 4.429, 2.099], [8.513, 6.636, 9.379], [3.215, 6.094, 8.255], [0.241, 1.85, 5.176], [6.346, 1.004, 5.512], [5.955, 3.441, 10.83], [0.321, 3.252, 1.314], [1.032, 7.947, 7.33], [10.282, 5.488, 10.852], [2.032, 8.753, 9.687], [5.469, 0.68, 10.174], [8.412, 5.46, 6.962], [0.953, 1.278, 10.613], [3.526, 8.177, 6.005], [5.841, 5.212, 3.777], [4.192, 9.598, 10.734], [5.817, 3.014, 2.568], [3.848, 6.791, 3.625], [1.586, 7.846, 4.38]], "Si": [[4.528, 10.393, 2.455], [0.541, 1.637, 1.199], [0.559, 2.629, 6.607], [2.954, 7.117, 4.959], [1.144, 0.772, 9.088], [7.069, 8.911, 1.357], [9.763, 10.374, 2.3], [9.495, 10.51, 8.251], [4.778, 3.99, 9.828], [4.963, 8.374, 6.95], [10.154, 6.383, 9.552], [0.696, 8.759, 8.769], [3.32, 9.648, 9.376], [6.753, 3.375, 1.232], [9.221, 10.089, 5.257], [9.444, 2.148, 8.705], [3.232, 5.399, 0.93], [10.019, 5.421, 6.723], [4.634, 5.58, 7.64], [5.062, 0.179, 6.184], [5.7, 10.212, 10.846], [4.788, 4.112, 3.281], [9.897, 5.896, 3.831], [3.123, 4.208, 5.793], [4.407, 1.127, 8.971], [4.553, 7.629, 2.349]], "Y": [[1.444, 7.991, 2.164], [7.455, 7.083, 5.834], [7.756, 4.497, 8.963], [6.82, 1.077, 3.297], [2.571, 1.36, 4.173]]}}, "run_times": ["melt and quench on the learned potential PET-MAD-S 1.6 (with VASP's single points, to correct its pressure), 6 runs (100 to 103 atoms): 5,510 to 7,146 s each on 4 vCPUs (AMD EPYC).", "r²SCAN+rVV10 relaxation in VASP, 6 runs (100 to 103 atoms): 310 to 717 s each on 16 vCPUs (AMD EPYC, Intel Xeon).", "r²SCAN response to a field in VASP, 4 runs (100 to 103 atoms): 975 to 1,719 s each on 16 vCPUs (AMD EPYC, Intel Xeon).", "r²SCAN+rVV10 force constants in VASP, 4 runs (100 to 103 atoms): 503 to 834 s each on 16 vCPUs (AMD EPYC, Intel Xeon).", "r²SCAN+rVV10 elastic constants in VASP, 6 runs (100 to 103 atoms): 773 to 2,689 s each on 16 vCPUs (AMD EPYC).", "HSE06 levels in VASP, 4 runs (100 to 103 atoms): 118 to 214 s each on 16 vCPUs (AMD EPYC, Intel Xeon).", "r²SCAN optical spectrum in VASP, 4 runs (100 to 103 atoms): 521 to 819 s each on 16 vCPUs (AMD EPYC)."]}